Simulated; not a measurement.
{"formula": "Hg4Se3S", "space_group": "Pmn2_1", "property": "phonon spectrum", "method": {"name": "harmonic phonons by finite displacements in r²SCAN+rVV10", "program": "Our DFT code for the forces and phonopy 4.13 for the interpolation, with our own scripts for the force constants and sums", "known_error": "In our tests of r²SCAN, 11 of 136 crystals with a measured structure had an imaginary mode, and in 7 crystals whose lowest mode was at 20i to 73i cm⁻¹, VASP's lay within 9 cm⁻¹ of it."}, "notes": ["The force constants are from frozen waves at 8 distinct wavevectors, on a superlattice that is at least 14 Å across. The softest waves were calculated again with more k-points.", "The electrons are smeared by 0.15 eV, which weakens any anomaly that comes from the Fermi surface.", "The k-points can move a metal's low modes far: in our tests a denser mesh raised one by half in one metal, and made a large imaginary one real in another.", "A negative frequency is an imaginary one.", "Wavevectors q are in the reciprocal axes of the conventional cell.", "The values leave out spin–orbit coupling."], "caution": "Some of these results are doubtful; see the notes after them.", "structure": {"cell": {"a": 8.591, "b": 7.447, "c": 7.035}, "sites": [["Hg", "2a", 0, 0.1547, 0], ["Hg", "2a", 0, 0.8276, 0.4856], ["Hg", "4b", 0.244, 0.671, 0.0025], ["Se", "2a", 0, 0.1619, 0.6215], ["Se", "4b", 0.2486, 0.333, 0.1232], ["S", "2a", 0, 0.8319, 0.1219]], "relaxed_in": "r²SCAN+rVV10", "starting_structure": "a calculated one from the Alexandria database"}, "values": {"has_imaginary_modes": null, "highest_frequency_cm-1": 256, "optical_frequencies_at_gamma_cm-1": [6, 16, 16, 16, 17, 20, 21, 23, 24, 26, 27, 29, 30, 30, 79, 79, 83, 86, 88, 89, 94, 125, 130, 130, 145, 146, 152, 152, 155, 159, 166, 167, 169, 171, 172, 172, 173, 174, 179, 246, 247, 248, 248, 250, 251], "frequencies_at_zone_boundary_cm-1": {"q = (0, 1/2, 0)": [6, 7, 14, 14, 16, 16, 19, 20, 20, 20, 21, 22, 27, 28, 29, 30, 59, 61, 82, 82, 86, 88, 91, 94, 137, 141, 142, 142, 151, 152, 152, 160, 163, 163, 166, 169, 169, 171, 172, 173, 175, 178, 245, 247, 248, 249, 251, 255], "q = (1/2, 0, 1/2)": [10, 10, 12, 12, 22, 22, 23, 23, 25, 25, 26, 26, 27, 27, 28, 28, 73, 73, 74, 74, 89, 89, 92, 92, 146, 146, 152, 152, 155, 155, 160, 160, 161, 161, 163, 163, 171, 171, 172, 172, 176, 176, 246, 246, 249, 249, 254, 254], "q = (0, 0, 1/2)": [13, 13, 13, 13, 16, 16, 16, 16, 18, 18, 19, 19, 27, 27, 28, 28, 67, 67, 88, 88, 89, 89, 92, 92, 139, 139, 139, 139, 155, 155, 159, 159, 164, 164, 165, 165, 168, 168, 173, 173, 176, 176, 245, 245, 247, 247, 251, 251], "q = (0, 1/2, 1/2)": [14, 14, 14, 14, 17, 17, 18, 18, 19, 19, 23, 23, 24, 24, 27, 27, 77, 77, 78, 78, 91, 91, 92, 92, 148, 148, 153, 153, 155, 155, 157, 157, 158, 158, 165, 165, 167, 167, 171, 171, 175, 175, 245, 245, 247, 247, 252, 252], "q = (1/2, 0, 0)": [16, 16, 19, 19, 19, 19, 21, 21, 24, 24, 26, 26, 28, 28, 31, 31, 52, 52, 83, 83, 85, 85, 90, 90, 136, 136, 142, 142, 159, 159, 162, 162, 163, 163, 166, 166, 168, 168, 175, 175, 177, 177, 247, 247, 250, 250, 256, 256], "q = (1/2, 1/2, 0)": [16, 16, 18, 18, 21, 21, 23, 23, 24, 24, 24, 24, 28, 28, 29, 29, 70, 70, 71, 71, 87, 87, 91, 91, 142, 142, 149, 149, 153, 153, 154, 154, 164, 164, 167, 167, 171, 171, 173, 173, 176, 176, 248, 248, 249, 249, 254, 254], "q = (1/2, 1/2, 1/2)": [17, 17, 18, 18, 19, 19, 22, 22, 24, 24, 24, 24, 26, 26, 27, 27, 83, 83, 84, 84, 84, 84, 85, 85, 152, 152, 154, 154, 156, 156, 160, 160, 161, 161, 164, 164, 167, 167, 171, 171, 174, 174, 247, 247, 249, 249, 251, 251]}, "dispersion_cm-1": {"(ζ, 0, 0)": {"ζ = 0": [0, 0, 0, 6, 16, 16, 16, 17, 20, 21, 23, 24, 26, 27, 29, 30, 30, 79, 79, 83, 86, 88, 89, 94, 125, 130, 130, 145, 146, 152, 152, 155, 159, 166, 167, 169, 171, 172, 172, 173, 174, 179, 246, 247, 247, 248, 250, 251], "ζ = 1/4*": [-7, 6, 10, 15, 17, 21, 22, 22, 23, 24, 26, 26, 27, 29, 30, 30, 31, 69, 82, 84, 86, 87, 88, 93, 128, 133, 145, 145, 149, 152, 157, 157, 160, 165, 167, 168, 169, 170, 173, 174, 176, 180, 247, 247, 249, 250, 251, 253], "ζ = 1/2": [16, 16, 19, 19, 19, 19, 21, 21, 24, 24, 26, 26, 28, 28, 31, 31, 52, 52, 83, 83, 85, 85, 90, 90, 136, 136, 142, 142, 159, 159, 162, 162, 163, 163, 166, 166, 168, 168, 175, 175, 177, 177, 247, 247, 250, 250, 256, 256]}, "(0, ζ, 0)": {"ζ = 0": [0, 0, 0, 6, 16, 16, 16, 17, 20, 21, 23, 24, 26, 27, 29, 30, 30, 79, 79, 83, 86, 88, 89, 94, 125, 130, 130, 145, 146, 152, 152, 155, 159, 166, 167, 169, 171, 172, 172, 173, 174, 179, 246, 247, 247, 248, 250, 251], "ζ = 1/4*": [-8, 8, 10, 11, 14, 17, 18, 19, 21, 23, 23, 24, 28, 29, 29, 32, 35, 77, 81, 81, 85, 90, 90, 94, 129, 134, 146, 147, 149, 151, 151, 153, 160, 163, 164, 168, 171, 171, 172, 174, 176, 178, 245, 247, 248, 248, 250, 253], "ζ = 1/2": [6, 7, 14, 14, 16, 16, 19, 20, 20, 20, 21, 22, 27, 28, 29, 30, 59, 61, 82, 82, 86, 88, 91, 94, 137, 141, 142, 142, 151, 152, 152, 160, 163, 163, 166, 169, 169, 171, 172, 173, 175, 178, 245, 247, 248, 249, 251, 255]}, "(0, 0, ζ)": {"ζ = 0": [0, 0, 0, 6, 16, 16, 16, 17, 20, 21, 23, 24, 26, 27, 29, 30, 30, 79, 79, 83, 86, 88, 89, 94, 125, 130, 130, 145, 146, 152, 152, 155, 159, 166, 167, 169, 171, 172, 172, 173, 174, 179, 246, 247, 247, 248, 250, 251], "ζ = 1/4*": [4, 10, 10, 13, 17, 17, 18, 18, 18, 20, 22, 22, 24, 25, 30, 30, 42, 81, 82, 83, 87, 90, 90, 94, 132, 133, 144, 144, 145, 152, 154, 159, 159, 165, 166, 167, 171, 171, 171, 174, 175, 178, 245, 247, 247, 248, 250, 252], "ζ = 1/2": [13, 13, 13, 13, 16, 16, 16, 16, 18, 18, 19, 19, 27, 27, 28, 28, 67, 67, 88, 88, 89, 89, 92, 92, 139, 139, 139, 139, 155, 155, 159, 159, 164, 164, 165, 165, 168, 168, 173, 173, 176, 176, 245, 245, 247, 247, 251, 251]}}, "density_of_states": {"bin_width_cm-1": 20, "percent_of_modes": [13, 20, 1, 4, 12, 0, 2, 16, 20, 0, 0, 0, 12], "percent_imaginary": 0.9}, "mean_frequency_cm-1": null, "zero_point_energy_meV_per_atom": null, "vibrational_entropy_J_per_K_mol_atoms": null, "isochoric_heat_capacity_J_per_K_mol_atoms": null}, "ground_state": {"method": "r²SCAN+rVV10", "program": "our DFT code", "energy_above_hull_meV_per_atom": 34, "magnetic_order": "none"}, "notes_on_the_results": {"notes": ["It isn't settled whether any mode is imaginary. Although no mode is imaginary at the wavevectors that were calculated, the interpolation makes 0.9% of the modes between them imaginary, down to 12i cm⁻¹. Calculated directly at q = (1/4, 1/4, 0), where it gave 12i, the lowest mode is 13 cm⁻¹. The interpolation dips at q = (0, 1/4, 1/4), q = (1/2, 1/4, 1/4), q = (1/4, 1/8, 3/8) and q = (1/4, 0, 1/8) too, where there is no direct result.", "The zone's boundary is listed only where a wave doubles the cell. The softest mode there has 87% of its kinetic energy on Hg and 13% on Se. Hg moves furthest.", "The sums over the modes don't count as values, since they need every mode to be real, which is in doubt. With every imaginary mode, which is 0.9% of all, taken as a real one of the same size, the sums over the zone give a mean frequency of 112 cm⁻¹, a zero-point energy of 20.8 meV per atom, and at 298 K an entropy of 50.9 and a heat capacity of 24.1 J/(K·mol of atoms). The lowest gap in the spectrum runs from 94 to 125 cm⁻¹.", "It's calculated as a metal, without LO–TO splitting, so if the real crystal has a gap, the top of each band of modes may be too low.", "The dispersion's lines are in the reciprocal axes of the conventional cell, and run from Γ up to the wave that doubles the primitive cell. A point with * is interpolated, which is least sure for the lowest branches, and can make a real mode imaginary. Here the interpolation may well make the lowest modes too soft.", "The remaining notes are on the crystal's structure and ground state.", "The ground state's bands, in r²SCAN+rVV10, touch or overlap only slightly, and that functional can close a real gap."]}, "run_times": {"this_property": ["Our DFT code, r²SCAN+rVV10 single point, 199 runs: from 32 s (16 atoms, 128 k-points) to 6.9 min (32 atoms, 128 k-points) on 16 vCPUs, summing to 8.3 h.", "phonopy, phonon spectrum and thermal properties from given force constants (16 atoms): 1 s on 4 vCPUs (AMD EPYC).", "phonopy, phonon density of states from given force constants (16 atoms): 1 s on 4 vCPUs (AMD EPYC).", "phonopy, phonon dispersion from given force constants (16 atoms): 2 s on 4 vCPUs (AMD EPYC).", "Together these used 132 vCPU-hours."]}}